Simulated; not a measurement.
{"formula": "ZrSiO4", "space_group": "I4_1/amd", "property": "point defect", "of": {"defect": "Zr on Si's site"}, "method": {"name": "r²SCAN supercell at one k-point, searched from several starting structures in PBEsol, relaxed in VASP, given its energies by single points in our DFT code, corrected for its size, and set against HSE06's band edges, with VASP's changes of energy in a larger supercell of 252 atoms", "program": "VASP 6.6.1 for the supercells' structures, with our DFT code for their energies, our DFT code for the band edges and the permittivity, and pydefect 0.10.1 for the correction", "known_error": "This sort of defect wasn't checked systematically, but donors' levels deeper than 0.1 eV were 0.4 eV from measured ones on average, and anion vacancies' 0.6 eV; formation energies were 0.5 eV off for Schottky and Frenkel pairs, nearly all in halides, and a like calculation of neutral oxygen vacancies was 0.8 eV off; those tests had no larger supercell. All those tests but the oxygen vacancies' had VASP's energies for the supercells, and not our DFT code's. The cells weren't relaxed again in our DFT code, which would usually change the energies only slightly."}, "notes": ["Charges from +4 to −2 were calculated, in a supercell of 96 atoms whose images lie 11.1 Å apart. There, at one mean-value k-point, away from Γ, VASP relaxed 27 defect structures with PBEsol, and then, with r²SCAN, the best at each charge that the defect held. A relaxation stops, often at its first step in the second functional, once it is predicted to gain under 4 meV more in the first or 8 meV in the second, and that gain is counted. One that runs out of steps may have up to 50 meV left. The size correction (after Kumagai and Oba) uses a static permittivity of 11.9 to 12.6 by axis.", "Where Zr has a partly filled d or f shell, its levels are less sure, since r²SCAN misplaces such a shell.", "O₂ is taken as no richer than at 1000 K and 1 bar, and all else is at 0 K.", "The remaining notes are on the crystal's structure and ground state.", "The gap in r²SCAN is typically 20 to 30% too narrow, by our tests."], "caution": "Some of these results are doubtful; see the notes after them.", "structure": {"origin_choice": 2, "cell": {"a": 6.624, "c": 5.989}, "sites": [["Zr", "4a", 0, 0.75, 0.125], ["Si", "4b", 0, 0.25, 0.375], ["O", "16h", 0, 0.066, 0.1959]], "relaxed_in": "r²SCAN", "starting_structure": "a measured one from the Crystallography Open Database"}, "values": {"host_band_gap_eV": 6.45, "stable_charges": null, "transition_levels": [{"charges": "+3/+2", "above_valence_band_eV": null, "below_conduction_band_eV": null}, {"charges": "+2/0", "above_valence_band_eV": null, "below_conduction_band_eV": null}], "formation_energy_with_fermi_level_at_valence_band_top_eV": {"+4": 0.68, "+3": 0.53, "+2": null, "0": 2.96, "-2": 16.49}, "formation_energy_with_fermi_level_in_mid_gap_eV": 2.96, "growth_for_these_energies": {"favours_the_defect": "most", "chemical_potentials_from_elements_at_0_K_eV": {"Zr": -1.94, "Si": -0.02}, "in_equilibrium_with": ["solid ZrO₂ from the Materials Project"]}, "opposite_growth": {"chemical_potentials_from_elements_at_0_K_eV": {"Zr": -2.4, "Si": 0.0}, "in_equilibrium_with": ["solid SiO₂ from the Materials Project"], "adds_to_formation_energy_eV": 0.48}, "unpaired_electrons": {"+3": 1, "+2": 0, "0": 0}}, "ground_state": {"method": "r²SCAN", "program": "our DFT code", "energy_above_hull_meV_per_atom": 0, "magnetic_order": "none"}, "notes_on_the_results": {"notes": ["Aligned by the mean electrostatic potential, HSE06's valence-band top lies 0.81 eV below r²SCAN's, and its conduction-band bottom 0.40 eV above r²SCAN's, whose gap is 5.23 eV with the supercell's settings. Unless it is said below, a deep level stays put while those edges move, so its depth changes by that edge's shift.", "The formation energies and levels are from single points in our DFT code with r²SCAN, at the same k-point, on the structures that VASP relaxed: the perfect cell's and the defect's at charges of +4, +3, +2, 0 and −2, and also as the trapped hole distorts it. The elements' energies are our DFT code's too, as the chemical potentials are. The structures, the spins, the orbitals that decide which states count, the changes in the larger supercell and the relaxation that follows a capture are VASP's. So are r²SCAN's own gap and band edges above. Any other structure's energy is VASP's, plus the two codes' difference at the nearest of those charges.", "With r²SCAN, VASP also relaxed the states that are stable or nearly so in a larger supercell, of 252 atoms whose images lie 14.5 Å apart, and corrected them likewise. That changed their energies by +0.04 eV at +4, −0.04 eV at +3, −0.05 eV at +2 and −0.05 eV at 0. The results include those changes, while the structures, the relaxation that follows a capture and any other state's energy are the first cell's. Counting from the valence-band top, the first cell alone gave (+3/0) at 0.81 eV. Not all of that is settled.", "No negative state was found to be stable in the gap (though the crossing (0/−2) lies only 0.32 eV inside the conduction band).", "At a charge of 0, it has 4 O at 1.90 Å, where Si had 4 O at 1.62 Å. At a charge of +3, with one unpaired electron and 88% of the atoms' spin on two O, it has 6 O at 1.92 to 2.32 Å, where Si had 4 O at 1.62 Å (of which 1 O is now 2.74 Å away), and lies 1.4 Å off the site, and one O atom has moved 1.2 Å off its site.", "At a charge of +4 it or the atoms near it can rearrange, but the best such structure that was found misses being stable by 0.15 eV where it comes nearest: it has 5 O at 1.90 to 2.17 Å, where Si had 4 O at 1.62 Å (of which 2 O are now 2.32 to 2.93 Å away), and lies 1.6 Å off the site, and one O atom has moved 1.5 Å off its site.", "The following capture's numbers are only for information, and aren't settled, since the energy of one of its two charges isn't. At a charge of +3 the defect can capture an electron from the conduction-band bottom, which frees 5.17 eV. The atoms then move, by 4.3 amu^½ Å in mass-weighted distance, and give 1.52 eV to phonons, so the emission peaks at 3.65 eV. Of that relaxation, 0.34 eV is the correction for the cell's size, mostly for the ions' polarisation beyond it. The motion and its forces are only those within the cell. By the forces that set off that motion, the phonons' mean energy is 75 meV, and so the Huang–Rhys factor is 20. That makes the band 0.80 eV wide at half its height in the cold, and 0.84 eV at 300 K. The two states' parabolas cross 2.2 eV up, which is the classical barrier to capture without light. Any error in HSE06's gap passes into these energies. This capture is at the level (+3/+2), 1.27 eV above the valence-band top and 5.17 eV below the conduction-band bottom. That isn't among the levels above, since the state at a charge of +2 misses being stable by 0.46 eV where it comes nearest. In that state, it has 7 O at 1.95 to 2.31 Å, where Si had 4 O at 1.62 Å, and lies 1.2 Å off the site.", "The closed shell at a charge of +2 came out unstable beside a stable open one, from whose structure it wasn't started. So a lower form or spin of it may have been missed, and its energy and levels aren't settled.", "These numbers aren't settled, and are only for information. The charges that came out stable are +3 and 0. With the Fermi level at the valence-band top, the formation energy came out at 1.80 eV at a charge of +2. Counted from the valence-band top, the runs put the level (+3/0) at 0.81 eV.", "With the Fermi level at the valence-band top, the formation energy is 2.79 eV at a charge of +1. By these runs that charge is never stable.", "At a charge of −2, where it isn't stable, the last carriers may be the band's own, which only so small a cell holds near the defect. The size correction reaches 2.5 eV in the first supercell, so the energy at a charge of +4 is less sure. An electron that might trap itself beside it wasn't sought. Only the nearest neighbours are listed, so longer bonds may be left out. HSE06 often makes so wide a gap too narrow, by a few tenths of an eV or, in the widest, by over 2 eV, so levels may lie further from one edge or both than is given, and one just inside the true gap may be missed. The edges' error also passes into the formation energies of charged states, and of those with a shallow or localised carrier."]}, "run_times": {"this_property": ["Our DFT code, r²SCAN single point, 8 runs: from 5 s (12 atoms, 4×4×4 k-mesh) to 1.7 min (96 atoms, 1 k-point, spin-polarised, charged cell) on 4 vCPUs, summing to 7.3 min.", "Our DFT code, HSE06 single point with band energies (12 atoms, 45 k-points, bands at 5 k-points): 21 s on 16 vCPUs (AMD EPYC).", "Our DFT code, r²SCAN single point with band energies, 2 runs (12 atoms, 192 k-points): 8 s (bands at 4 k-points) and 12 s (bands at 18 k-points) on 4 vCPUs.", "Our DFT code, r²SCAN DFPT Γ-point phonons, permittivity and Born charges with their ground state (12 atoms, 4×4×4 k-mesh, further k-points of its own for the field's response): 8 s on 16 vCPUs (AMD EPYC).", "pydefect, finite-size charge corrections, 39 runs: 2 to 4 s each on 4 vCPUs, summing to 93 s.", "Its runs, timed or not, include those on the perfect crystal, and any on an element, but not those behind its hull of competing phases."]}}